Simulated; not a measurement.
{"fragment": "SiH3Cl", "formula": "SiH3Cl", "covered_by": "PF3*, 5 in the cell, or 4.0 a nm²", "face": "tetragonal MoSi₂(112)", "about": "Part of a network of reactions for the thermal atomic layer deposition of MoSi2 on itself. The slab was cut from the crystal at rev-vdW-DF2's lattice (a = 3.215, c = 7.867 Å), and is 8.3 Å thick, with its lowest 57% of atoms held and Si outermost. In rev-vdW-DF2 it had the lowest surface energy of 19 endings of 9 low-index faces that aren't polar, each in its smallest cell, at chemical potentials midway between those of the film's equilibria with its two neighbouring solids. In rev-vdW-DF2's tests of this slab with Cl, CO and an adatom, a finer k-mesh than the energies' moved an energy of adsorption by up to 0.02 eV (1.8%), a wider cell (where the site was the same) by 0.03 eV (2.3%), and more held layers by 0.09 eV (7.4%), where the percentages are of those energies' mean size. Its outer atoms shift off their symmetric places, in patterns that lie within 0.02 eV a cell of one another. The film is taken to be this form of the crystal, though it may grow in another, or be amorphous.", "method": "Plane-wave PAW DFT in our DFT code. rev-vdW-DF2 made the structures and vibrations, from starts that learned potentials proposed, and r²SCAN+rVV10, optB88-vdW and RPBE are single points on those structures. optB88-vdW is close kin to rev-vdW-DF2, so their agreement shows little. RPBE has no dispersion, so it binds large fragments too weakly, to the slab and to each other. A star marks what is adsorbed. Energies are electronic, with no zero-point energy unless they say so. PET-MAD ran with D3 dispersion. The slab is Mo24Si60, with its lowest 48 atoms held, in a cell of 1.24 nm² by 30 Å, with a dipole correction. Its k-mesh is 2×2 shifted for structures and 3×3 for energies, which are extrapolated from a Gaussian smearing of 0.2 eV. Each energy had a search for lower electronic states. rev-vdW-DF2's also tested for a magnet, and the other methods have spin only where it found one. In a bond or a structure the slab's atoms are marked (s) and the layer's (l), and z is from the slab's highest atom under the layer alone. Atoms count as bonded within 1.22 times the sum of their covalent radii plus 0.1 Å, and hollows of different stacking aren't told apart. Wavenumbers are with the slab held still, so by the reduced mass the stretch of a bond to one of its atoms is too low, by up to about half where that atom is much the lighter. The layer is held still too, so the stretch of a heavy atom's bond to one of its light atoms can be several times too low. The layer's copies are spectators, and whatever the equation names is added to them. Every structure has that same count, which stay whole on the slab but are arranged anew, and its energy is taken against the layer alone, as its own search arranged it, which needn't be the lowest way. What is added can squeeze the spectators into the rest of a small cell, which can cost more than on a wide face at this coverage. Only a metal atom that is added, bare or in a complex, may bond to spectators, and not if one of its ligands is their like. Any other bond to one counts as another species, and so as another step. Whether such a layer would form, or last at a process's temperature, isn't tested here.", "the_layer_alone_in_rev-vdW-DF2": {"copies_by_their_bonds": {"P to 1 Si": 3, "P to 1 Mo and 1 Si": 2}}, "known_errors": ["Against 9 binding energies of H, O and small molecules on Ru, Rh and Ir, derived from measurements, the mean absolute error was 0.33 eV (29% of the mean size) in rev-vdW-DF2, 0.49 (43%) in r²SCAN+rVV10, 0.33 (29%) in optB88-vdW and 0.29 (25%) in RPBE. In rev-vdW-DF2, all of them were too strong. RPBE's error is mostly that of NH₃ and two alkanes, which it binds too weakly or not at all. In rev-vdW-DF2, 7 differences between them of over 0.2 eV (0.61 on average) were 25% off, and 100% had the right sign. So rev-vdW-DF2 missed our pass mark (0.2 eV and 25%, with differences under 50% off and 85% right in sign). Trends between faces are barely tested. No measured case had a halogen, a precursor or a large ligand, or was on Mo or a compound.", "That check is of clean faces. Among spectators only two values were checked, water's binding among O on Ru and CO's barrier to burning among O on Rh (with 0.44 of a layer, against the measured 0.5), and the mean absolute error was 0.18 eV (20% of the mean size) in rev-vdW-DF2, 0.33 (37%) in r²SCAN+rVV10, 0.18 (21%) in optB88-vdW and 0.27 (30%) in RPBE. These are too few for a pass.", "A lower arrangement may exist. A fragment that is no step's reactant has seldom had such a start.", "Of 161 random states and tops on covered faces, a search twice as long from another seed found one lower by over 0.1 eV for 29 (18%), by 1.12 eV at most, and only a higher one for 25. It found one for 1 of the 2 that had none.", "In 14 random cases with no spin in the narrower cells, VASP's r²SCAN+rVV10 gave the saddles' heights over their two ends within 0.008 eV of this program's on average (1.0% of their mean size), and 0.04 eV at worst."], "search": "The learned potential PET-MAD relaxed 56 starts, and then 32 changes to the lowest. The starts brought the free molecule down onto the layer or into a hole in it, or took its poses from the clean face, so a lower form may lie behind a barrier. Some were set aside, as a spectator rose out of contact with the slab (8 starts); a spectator broke up (5 starts). Another learned potential relaxed the lowest again. DFT relaxed 5 of the proposed structures.", "reaction": "SiH3Cl(g) → SiH3Cl*", "its_energy_eV": {"covered": {"rev-vdW-DF2": -0.42, "r²SCAN+rVV10": -0.45, "optB88-vdW": -0.54, "RPBE": 0.27, "range": "0.81 eV, 193% of their mean size (0.12 eV without RPBE)", "signs": "differ, but only by RPBE's"}, "clean": {"rev-vdW-DF2": -0.34, "r²SCAN+rVV10": -0.35, "optB88-vdW": -0.4, "RPBE": 0.14}}, "rise_from_the_clean_face_eV": {"rev-vdW-DF2": -0.08, "r²SCAN+rVV10": -0.11, "optB88-vdW": -0.15, "RPBE": 0.13, "range": "0.28 eV, 238% of their mean size (0.07 eV without RPBE)", "signs": "differ, but only by RPBE's"}, "in_rev-vdW-DF2": {"bonded": "no bond to the slab", "bonded_on_the_clean_face": "no bond to the slab", "bonds_to_the_slab_Å": "none, and the nearest contact is 3.05 Å", "own_bonds_Å": {"Si1–H2": 1.49, "Si1–H3": 1.49, "Si1–H4": 1.49, "Si1–Cl5": 2.08}, "bader_charge_e": -0.04, "bader_charges_e": {"Si1": 2.66, "H2": -0.64, "H3": -0.66, "H4": -0.66, "Cl5": -0.75}, "work_function_eV": {"the_layer_alone": 4.44, "with_it": 4.68}, "wavenumbers_cm-1": "24 40 55 89 93 170 497 659 676 861 886 897 2153 2167 2199", "to_the_nearest_spectators_Å": ["H4–F(l) 2.97", "Cl5–F(l) 3.45", "Cl5–F(l) 3.68"], "structure_Å": "Si1 0.00 0.00 3.05; H2 0.98 0.90 3.71; H3 -1.05 0.76 2.31; H4 0.66 -1.00 2.17; Cl5 -0.96 -1.07 4.55; F(l) 2.89 -2.92 2.62; F(l) -3.07 -2.20 2.07; F(l) 0.28 -3.94 2.62"}, "doubts": ["Some of these results are doubtful; see the notes after them."], "notes_on_the_results": {"doubts": ["In rev-vdW-DF2 2 of 5 starts of SiH3Cl* didn't stay as they were. The lowest of those bonded to a spectator, or changed or pushed off one, 0.18 eV above the given state."]}, "run_times": ["a search for a fragment's layers with the learned potential PET-MAD (112 atoms): 2,084 s on 16 vCPUs (AMD EPYC).", "anneals by molecular dynamics, and relaxations with a learned potential, and not DFT (104 atoms): 115 s on one shared H100.", "relaxations with a learned potential, and not DFT, 2 runs (104 to 109 atoms): 2 s each on one shared H100.", "rev-vdW-DF2 relaxation of a slab in our DFT code, 10 runs (104 to 109 atoms): 227 to 652 s each on 16 vCPUs (AMD EPYC, Intel Xeon).", "rev-vdW-DF2 single point on a slab in our DFT code, with a search for lower electronic states, 4 runs (104 to 109 atoms): 39 to 423 s each on 16 vCPUs (AMD EPYC, Intel Xeon).", "a search for a fragment's poses with the learned potential PET-MAD (89 atoms): 198 s on 16 vCPUs (AMD EPYC).", "a search for a fragment's poses among spectators with the learned potential PET-MAD (109 atoms): 511 s on 16 vCPUs (AMD EPYC).", "r²SCAN+rVV10 single point on a slab in our DFT code, with a search for lower electronic states, 2 runs (104 to 109 atoms): 157 to 261 s each on 16 vCPUs (AMD EPYC).", "optB88-vdW single point on a slab in our DFT code, with a search for lower electronic states, 2 runs (104 to 109 atoms): 56 to 107 s each on 16 vCPUs (AMD EPYC, Intel Xeon).", "RPBE single point on a slab in our DFT code, with a search for lower electronic states, 2 runs (104 to 109 atoms): 49 to 144 s each on 16 vCPUs (Intel Xeon).", "rev-vdW-DF2 force constants of an adsorbate by finite differences in our DFT code (109 atoms): 461 s on 16 vCPUs (AMD EPYC)."]}